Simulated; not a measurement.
{"formula": "YRh", "space_group": "Pm-3m", "property": "relaxed structure and ground state", "method": {"name": "SCAN", "program": "VASP 6.6.1", "in_general": "The crystal is relaxed with density functional theory in VASP, a plane-wave PAW code, using SCAN, a meta-GGA functional, with spin. DFT starts from a learned potential's guess (PET-MAD or PET-OMat) where that lies near the starting structure, and from the starting structure too where the guess goes far. A few collinear magnetic orders are tried wherever a moment survives, and the relaxation keeps the starting symmetry unless such an order lowers it. All this is at 0 K, for perfectly ordered crystals, without zero-point energy, spin–orbit coupling, a Hubbard U or long-range dispersion forces. VASP gives the energies, forces and stresses, and our own optimiser moves the atoms and the cell, with the stress corrected for the finite cutoff."}, "structure": {"cell": {"a": 3.403}, "sites": [["Y", "1a", 0, 0, 0], ["Rh", "1b", 0.5, 0.5, 0.5]], "relaxed_in": "SCAN", "starting_structure": "a measured one from the Crystallography Open Database", "before_relaxation": {"space_group": "Pm-3m", "cell": {"a": 3.407}, "sites": [["Y", "1a", 0, 0, 0], ["Rh", "1b", 0.5, 0.5, 0.5]]}}, "values": {"volume_Å3_per_atom": 19.7, "density_g_per_cm3": 8.08, "formation_energy_eV_per_atom": -0.93, "band_gap_eV": 0.0, "magnetic_order": "none"}, "measured": ["Measured at an unlisted temperature: a = 3.407 Å (Dwight et al., Acta Crystallographica 18, 835, 1965; COD 2310893). The relaxed volume is 0.3% smaller."], "notes_on_the_results": {"notes": ["Relaxed YRh: space group Pm-3m, 2 atoms in the primitive cell, 19.70 Å³ per atom, 8.08 g/cm³", "Neighbours: Y has 8 Rh at 2.95 Å and 6 Y at 3.40 Å. Rh has 8 Y at 2.95 Å and 6 Rh at 3.40 Å.", "Formation energy: −0.930 eV per atom, from hcp Y (space group P6_3/mmc, ferromagnetic in SCAN, unlike the real metal) and fcc Rh (space group Fm-3m).", "Magnetism: no moments. No lower state came from starting with parallel spins. The first, coarse run had moments, which died in the relaxation.", "Band gap (SCAN): none, so it is a metal. The density of states at the Fermi level, averaged over about 0.1 eV, is 0.41 per eV per atom."]}, "run_times": {"this_calculation": ["VASP, SCAN single point, 3 runs (2 atoms, light settings): from 21 s (108 k-points, spin-polarised) to 48 s (11×11×11 k-mesh, spin-polarised) on 4 vCPUs (AMD EPYC), summing to 97 s.", "The learned potential PET-OMat, finite-difference Hessian to precondition DFT's relaxation, 3 runs (2 atoms): 8 to 9 s each on 4 vCPUs (Intel Xeon), summing to 25 s.", "VASP, SCAN relaxation, 3 runs (2 atoms, 3 steps): from 2.4 min (1,372 k-points, spin-polarised) to 2.6 min (2,916 k-points) on 4 vCPUs (AMD EPYC), summing to 7.4 min.", "VASP, SCAN single point with band energies (2 atoms, 1,024 k-points, bands at 118 k-points): 53 s on 4 vCPUs (AMD EPYC).", "Together these used 41 vCPU-minutes."]}}